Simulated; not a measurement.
{"formula": "BaRh5Sb3", "space_group": "Cmcm", "property": "plasma frequency and Fermi velocity", "method": {"name": "r²SCAN", "program": "The DFT code and BoltzTraP2 26.3.1", "known_error": "In our tests on 28 metals, its plasma frequencies missed the measured ones by 13% in the median and were mostly too high, most of all in the magnets Fe and FeSn, at 1.7 and 2.6 times the measured."}, "notes": ["BoltzTraP2 interpolated the bands from 1776 irreducible k-points. The sums over the Fermi surface are at 300 K, without spin–orbit coupling. The plasma frequency is Drude's, unscreened. All electrons are taken to have one mean free path λ, which isn't calculated. Correlations that make electrons heavier are left out."], "structure": {"cell": {"a": 4.183, "b": 13.375, "c": 13.176}, "sites": [["Ba", "4c", 0, 0.1766, 0.25], ["Rh", "4a", 0, 0, 0], ["Rh", "8f", 0, 0.1918, 0.5682], ["Rh", "8f", 0, 0.448, 0.1394], ["Sb", "4c", 0, 0.9051, 0.25], ["Sb", "8f", 0, 0.3794, 0.5416]], "relaxed_in": "r²SCAN", "starting_structure": "a calculated one from the Alexandria database"}, "values": {"plasma_frequency_eV": 2.1, "rms_fermi_velocity_1e5_m_per_s": 2.67, "resistivity_times_mean_free_path_1e-16_ohm_m2": 32.0, "lowest_plasma_frequency_eV": 1.61, "highest_plasma_frequency_eV": 2.44, "resistivity_times_mean_free_path_along_best_axis_1e-16_ohm_m2": 25.8, "resistivity_times_mean_free_path_along_worst_axis_1e-16_ohm_m2": 53.0}, "ground_state": {"method": "r²SCAN", "program": "dft", "energy_above_hull_meV_per_atom": 0, "magnetic_order": "none"}, "notes_on_the_results": {"notes": ["The plasma frequency is 2.44 eV along a, 2.15 along c and 1.61 along b, with a root mean square of 2.10. On their own k-mesh, these sums have 0.48 states per eV and atom at the Fermi level.", "The resistivity times λ is 25.8 × 10⁻¹⁶ Ω m² along a, 27.7 along c and 53.0 along b, with a harmonic mean of 32.0."]}, "run_times": {"this_property": ["r²SCAN single point with band energies, 11 runs (18 atoms, 180 k-points): from 22 s (bands at 50 k-points) to 98 s (bands at 592 k-points) on 16 vCPUs, summing to 13 min.", "BoltzTraP2, band interpolation and Boltzmann transport, 5 runs (18 atoms, 9 bands): from 3 s (50 irreducible k-points) to 29 s (1,776 irreducible k-points) on 4 vCPUs (AMD EPYC), summing to 46 s.", "Together these used 3.4 vCPU-hours."]}}